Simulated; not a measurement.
{"layers_of": "I", "formula": "I", "series": "Only the coverage changes.", "face": "NiSi(111)", "about": "Part of a network of reactions for the thermal atomic layer deposition of NiSi on itself. The slab was cut from the crystal at rev-vdW-DF2's lattice (a = 5.156, b = 3.364, c = 5.600 Å), and is 8.2 Å thick, with its lowest 57% of atoms held and Ni and Si outermost. In rev-vdW-DF2 it had the lowest surface energy, by only 1 to 3%, of 39 endings of 9 low-index faces that aren't polar, each in its smallest cell, at chemical potentials midway between those of the film's equilibria with its two neighbouring solids. In rev-vdW-DF2's tests of this slab with Cl, CO and an adatom, a finer k-mesh than the energies' moved an energy of adsorption by up to 0.01 eV (0.8%), a wider cell (where the site was the same) by 0.009 eV (0.7%), and more held layers by 0.03 eV (2.3%), where the percentages are of those energies' mean size.", "method": "Plane-wave PAW DFT in our DFT code. rev-vdW-DF2 made the structures and vibrations, from starts that learned potentials proposed, and r²SCAN+rVV10, optB88-vdW and RPBE are single points on those structures. optB88-vdW is close kin to rev-vdW-DF2, so their agreement shows little. RPBE has no dispersion, so it binds large fragments too weakly, to the slab and to each other. A star marks what is adsorbed. Energies are electronic, with no zero-point energy unless they say so. PET-MAD ran with D3 dispersion. The slab is Ni42Si48, with its lowest 51 atoms held, in a cell of 1.16 nm² by 25 Å, with a dipole correction. Its k-mesh is 2×2 shifted for structures and 3×3 shifted for energies, which are extrapolated from a Gaussian smearing of 0.2 eV. Each energy had a search for lower electronic states. rev-vdW-DF2's also tested for a magnet, and the other methods have spin only where it found one. Each layer is the lowest that was found with every copy whole and touching the slab, and with no atom of the slab over about 1.8 Å from its site. It has to repeat with the cell, so an order that doesn't fit is missed. Copies may not come within bonding distance, of about 1.25 single bonds, except by metal, Si or B atoms, or as bare P. Nothing here tests a layer against breaking up, or against a compound of the film.", "known_errors": ["Against 9 binding energies of H, O and small molecules on Ru, Rh and Ir, derived from measurements, the mean absolute error was 0.33 eV (29% of the mean size) in rev-vdW-DF2, 0.49 (43%) in r²SCAN+rVV10, 0.33 (29%) in optB88-vdW and 0.29 (25%) in RPBE. In rev-vdW-DF2, all of them were too strong. RPBE's error is mostly that of NH₃ and two alkanes, which it binds too weakly or not at all. In rev-vdW-DF2, 7 differences between them of over 0.2 eV (0.61 on average) were 25% off, and 100% had the right sign. So rev-vdW-DF2 missed our pass mark (0.2 eV and 25%, with differences under 50% off and 85% right in sign). Trends between faces are barely tested. No measured case had a halogen, a precursor or a large ligand, or was on Mo or a compound.", "Against the 7 densest layers seen in vacuum on Ru and Rh, the mean absolute error was 0.10 of a layer (17% of the mean size) in rev-vdW-DF2, 0.14 (23%) in r²SCAN+rVV10, 0.10 (17%) in optB88-vdW and 0.08 (14%) in RPBE. Ours end where one more molecule binds by under 30 kT, partly at assumed temperatures, and Cl's and Br's were 56% and 31% too dense in rev-vdW-DF2, though slow sticking may limit the measured ones. Against 2 measured falls of binding with coverage on Ru, the mean absolute error was 0.18 eV (41% of the mean size) in rev-vdW-DF2, 0.15 (34%) in r²SCAN+rVV10, 0.18 (40%) in optB88-vdW and 0.07 (16%) in RPBE. So rev-vdW-DF2 met our pass mark (20% in the layers, and 0.2 eV and 50% in the falls). No measured case was of a large ligand, or on Mo or a compound.", "For 42 random fragments and faces, a search twice as long from another seed differed by 0.010 eV a copy on average over 216 counts (4% of their mean change with coverage), and 0.24 at worst, where no atom of the slab had moved by over 0.8 Å. Where one had, it was 0.037 eV a copy on average over 69 counts (11% of their mean change with coverage), and 0.23 at worst.", "In 54 random cases with no spin in the narrower cells, VASP's r²SCAN+rVV10 gave the changes in a copy's mean energy with coverage within 0.011 eV of this program's on average (2.4% of their mean size), and 0.05 eV at worst."], "search": "At each count the learned potential PET-MAD began 64 to 80 relaxations, of ordered and random arrangements and of changes to the lowest. Another learned potential also ranked the lowest, with short anneals. DFT relaxed up to 4 of each count, and a lower one may exist.", "reaction": "½ I2(g) → I*", "how_to_read": "A further copy's energy is the mean for those added since the row before. Structures have z from the clean slab's highest atom. Only the last listed copy vibrates, with everything else still, and it needn't be a typical one.", "clean_face_in_rev-vdW-DF2": {"sides_Å": [[12.21, 0.0], [-3.64, 9.48]], "repeats_of_its_smallest_cell": 3, "work_function_eV": 4.92, "highest_atoms_Å": "Ni -0.80 9.46 -1.69; Ni 4.48 6.30 -1.69; Ni 9.76 3.14 -1.69; Ni 3.29 2.61 -1.37; Ni 4.93 8.94 -1.37; Ni -2.00 5.78 -1.37; Si 1.27 3.45 -0.60; Si 6.56 0.29 -0.60; Si 8.20 6.61 -0.60; Ni 5.72 2.53 -0.51; Ni 7.36 8.85 -0.51; Ni 0.44 5.69 -0.52; Si 0.93 0.04 -0.30; Si 2.57 6.36 -0.30; Si 7.86 3.20 -0.30; Si 4.21 4.40 -0.20; Si 9.50 1.24 -0.20; Si -1.07 7.57 -0.20; Ni 1.14 8.19 -0.25; Ni 6.43 5.03 -0.25; Ni -0.50 1.86 -0.25; Si 4.20 0.91 0.00; Si 5.84 7.23 0.00; Si -1.08 4.07 0.00"}, "layers": [{"copies": 1, "per_nm²": 0.9, "each_further_copy_eV": {"rev-vdW-DF2": -1.68, "r²SCAN+rVV10": -1.87, "optB88-vdW": -1.7, "RPBE": -1.33, "range": "0.54 eV, 33% of their mean size (0.19 eV without RPBE)", "signs": "agree"}, "in_rev-vdW-DF2": {"copies_by_their_bonds": {"I to 1 Si": 1}, "bonds_to_the_slab_Å": {"I–Si": "2.50"}, "mean_bader_charge_e": -0.45, "work_function_eV": 5.0, "largest_move_of_a_slab_atom_Å": 0.07, "the_last_copy's_wavenumbers_cm-1": "27 35 136", "structure_Å": "I 3.60 0.89 2.43"}}, {"copies": 2, "per_nm²": 1.7, "each_further_copy_eV": {"rev-vdW-DF2": -1.69, "r²SCAN+rVV10": -1.88, "optB88-vdW": -1.71, "RPBE": -1.33, "range": "0.55 eV, 33% of their mean size (0.19 eV without RPBE)", "signs": "agree"}, "mean_of_all_copies_eV": {"rev-vdW-DF2": -1.69, "r²SCAN+rVV10": -1.88, "optB88-vdW": -1.71, "RPBE": -1.33}, "in_rev-vdW-DF2": {"copies_by_their_bonds": {"I to 1 Si": 2}, "bonds_to_the_slab_Å": {"I–Si": "2.50"}, "to_the_nearest_other_copy_Å": "6.15", "mean_bader_charge_e": -0.44, "work_function_eV": 5.04, "largest_move_of_a_slab_atom_Å": 0.07, "the_last_copy's_wavenumbers_cm-1": "26 35 136", "structure_Å": "I 5.23 7.19 2.43; I 3.60 0.87 2.43"}}, {"copies": 3, "per_nm²": 2.6, "each_further_copy_eV": {"rev-vdW-DF2": -1.71, "r²SCAN+rVV10": -1.9, "optB88-vdW": -1.73, "RPBE": -1.34, "range": "0.56 eV, 34% of their mean size (0.19 eV without RPBE)", "signs": "agree"}, "mean_of_all_copies_eV": {"rev-vdW-DF2": -1.7, "r²SCAN+rVV10": -1.88, "optB88-vdW": -1.71, "RPBE": -1.33}, "in_rev-vdW-DF2": {"copies_by_their_bonds": {"I to 1 Si": 3}, "bonds_to_the_slab_Å": {"I–Si": "2.50"}, "to_the_nearest_other_copy_Å": "6.16", "mean_bader_charge_e": -0.44, "work_function_eV": 5.06, "largest_move_of_a_slab_atom_Å": 0.06, "the_last_copy's_wavenumbers_cm-1": "26 35 136", "structure_Å": "I 5.24 7.17 2.43; I 10.52 4.01 2.43; I 3.60 0.86 2.43"}}, {"copies": 4, "per_nm²": 3.5, "each_further_copy_eV": {"rev-vdW-DF2": -1.11, "r²SCAN+rVV10": -1.26, "optB88-vdW": -1.09, "RPBE": -0.51, "range": "0.75 eV, 76% of their mean size (0.17 eV without RPBE)", "signs": "agree"}, "mean_of_all_copies_eV": {"rev-vdW-DF2": -1.55, "r²SCAN+rVV10": -1.73, "optB88-vdW": -1.56, "RPBE": -1.13}, "in_rev-vdW-DF2": {"copies_by_their_bonds": {"I to 1 Si": 2, "I to 1 Ni and 1 Si": 2}, "bonds_to_the_slab_Å": {"I–Ni": "2.62 to 2.83", "I–Si": "2.50 to 2.67"}, "to_the_nearest_other_copy_Å": "3.94 to 4.96", "mean_bader_charge_e": -0.37, "work_function_eV": 4.93, "largest_move_of_a_slab_atom_Å": 0.25, "the_last_copy_is_bonded": "I to 1 Ni and 1 Si", "the_last_copy's_wavenumbers_cm-1": "37 68 115", "structure_Å": "I 5.18 7.33 2.43; I 10.32 4.47 2.43; I 4.34 -0.02 2.31; I 0.63 1.25 2.02"}}, {"copies": 5, "per_nm²": 4.3, "each_further_copy_eV": {"rev-vdW-DF2": -1.21, "r²SCAN+rVV10": -1.35, "optB88-vdW": -1.21, "RPBE": -0.59, "range": "0.76 eV, 70% of their mean size (0.14 eV without RPBE)", "signs": "agree"}, "mean_of_all_copies_eV": {"rev-vdW-DF2": -1.48, "r²SCAN+rVV10": -1.65, "optB88-vdW": -1.49, "RPBE": -1.02}, "in_rev-vdW-DF2": {"copies_by_their_bonds": {"I to 1 Ni and 1 Si": 3, "I to 1 Si": 2}, "bonds_to_the_slab_Å": {"I–Ni": "2.61 to 2.98", "I–Si": "2.51 to 2.68"}, "to_the_nearest_other_copy_Å": "3.93 to 4.16", "mean_bader_charge_e": -0.36, "work_function_eV": 4.87, "largest_move_of_a_slab_atom_Å": 0.29, "the_last_copy_is_bonded": "I to 1 Ni and 1 Si", "the_last_copy's_wavenumbers_cm-1": "41 67 116", "structure_Å": "I 5.33 7.92 2.45; I 3.90 0.26 2.32; I 3.37 4.39 2.26; I -0.96 3.10 2.30; I 7.56 4.46 2.05"}}, {"copies": 6, "per_nm²": 5.2, "each_further_copy_eV": {"rev-vdW-DF2": -1.08, "r²SCAN+rVV10": -1.2, "optB88-vdW": -1.13, "RPBE": -0.49, "range": "0.71 eV, 73% of their mean size (0.12 eV without RPBE)", "signs": "agree"}, "mean_of_all_copies_eV": {"rev-vdW-DF2": -1.41, "r²SCAN+rVV10": -1.58, "optB88-vdW": -1.43, "RPBE": -0.93}, "in_rev-vdW-DF2": {"copies_by_their_bonds": {"I to 1 Si": 4, "I to 1 Ni and 1 Si": 2}, "bonds_to_the_slab_Å": {"I–Ni": "2.61 to 2.77", "I–Si": "2.48 to 2.66"}, "to_the_nearest_other_copy_Å": "3.86 to 3.96", "mean_bader_charge_e": -0.36, "work_function_eV": 4.92, "largest_move_of_a_slab_atom_Å": 0.3, "the_last_copy_is_bonded": "I to 1 Si", "the_last_copy's_wavenumbers_cm-1": "38 50 130", "structure_Å": "I -2.05 7.89 2.15; I 2.14 7.51 2.08; I 8.52 1.16 2.30; I -1.21 4.14 2.50; I 5.92 6.37 2.30; I 3.81 1.67 2.46"}}, {"copies": 7, "per_nm²": 6.0, "each_further_copy_eV": {"rev-vdW-DF2": -0.73, "r²SCAN+rVV10": -0.82, "optB88-vdW": -0.67, "RPBE": 0.03, "range": "0.85 eV, 151% of their mean size (0.15 eV without RPBE)", "signs": "too near zero to tell"}, "mean_of_all_copies_eV": {"rev-vdW-DF2": -1.32, "r²SCAN+rVV10": -1.47, "optB88-vdW": -1.32, "RPBE": -0.79}, "in_rev-vdW-DF2": {"copies_by_their_bonds": {"I to 1 Ni and 1 Si": 3, "I to 1 Si": 3, "I to 2 Si": 1}, "bonds_to_the_slab_Å": {"I–Ni": "2.65 to 2.79", "I–Si": "2.52 to 2.78"}, "to_the_nearest_other_copy_Å": "3.72 to 3.99", "mean_bader_charge_e": -0.33, "work_function_eV": 4.83, "largest_move_of_a_slab_atom_Å": 0.43, "the_last_copy_is_bonded": "I to 1 Si", "the_last_copy's_wavenumbers_cm-1": "38 70 127", "structure_Å": "I 10.52 1.40 2.19; I 3.29 4.07 2.29; I 7.47 4.34 2.07; I -2.51 8.32 1.86; I 4.59 0.12 2.31; I -0.83 5.03 2.53; I 4.98 7.57 2.42"}}, {"copies": 8, "per_nm²": 6.9, "each_further_copy_eV": {"rev-vdW-DF2": -0.45, "r²SCAN+rVV10": -0.54, "optB88-vdW": -0.37, "RPBE": 0.32, "range": "0.86 eV, 205% of their mean size (0.17 eV without RPBE)", "signs": "differ, but only by RPBE's"}, "mean_of_all_copies_eV": {"rev-vdW-DF2": -1.21, "r²SCAN+rVV10": -1.35, "optB88-vdW": -1.2, "RPBE": -0.65}, "in_rev-vdW-DF2": {"copies_by_their_bonds": {"I to 1 Si": 3, "I to 1 Ni and 1 Si": 2, "I to 1 Ni and 3 Si": 1, "I to 2 Si": 1, "I to 1 Ni": 1}, "bonds_to_the_slab_Å": {"I–Ni": "2.56 to 2.87", "I–Si": "2.51 to 3.12"}, "to_the_nearest_other_copy_Å": "3.47 to 3.85", "mean_bader_charge_e": -0.31, "work_function_eV": 4.84, "largest_move_of_a_slab_atom_Å": 0.68, "the_last_copy_is_bonded": "I to 1 Ni", "the_last_copy's_wavenumbers_cm-1": "41 89 111", "structure_Å": "I 10.56 1.31 2.18; I 2.59 5.17 1.46; I 7.39 4.16 2.11; I -2.43 8.22 1.90; I 3.25 1.92 2.48; I -1.01 4.91 2.55; I 5.36 7.41 2.50; I 1.47 8.36 2.48"}}, {"copies": 9, "per_nm²": 7.8, "each_further_copy_eV": {"rev-vdW-DF2": -0.23, "r²SCAN+rVV10": -0.14, "optB88-vdW": -0.21, "RPBE": 0.61, "range": "0.84 eV, 282% of their mean size (0.09 eV without RPBE)", "signs": "differ, but only by RPBE's"}, "mean_of_all_copies_eV": {"rev-vdW-DF2": -1.1, "r²SCAN+rVV10": -1.22, "optB88-vdW": -1.09, "RPBE": -0.51}, "in_rev-vdW-DF2": {"copies_by_their_bonds": {"I to 1 Si": 3, "I to 2 Si": 3, "I to 1 Ni": 3}, "bonds_to_the_slab_Å": {"I–Ni": "2.59", "I–Si": "2.53 to 2.69"}, "to_the_nearest_other_copy_Å": "3.39 to 3.49", "mean_bader_charge_e": -0.29, "work_function_eV": 5.0, "largest_move_of_a_slab_atom_Å": 0.48, "the_last_copy_is_bonded": "I to 1 Ni", "the_last_copy's_wavenumbers_cm-1": "53 95 104", "structure_Å": "I 5.26 8.24 2.48; I 10.54 5.08 2.48; I 3.62 1.92 2.48; I 2.84 5.24 1.73; I 8.12 2.08 1.73; I -2.44 8.40 1.73; I 1.21 8.11 2.51; I 6.49 4.95 2.51; I -0.43 1.78 2.51"}}, {"copies": 10, "per_nm²": 8.6, "each_further_copy_eV": {"rev-vdW-DF2": 0.73, "r²SCAN+rVV10": 0.96, "optB88-vdW": 0.8, "RPBE": 1.69, "range": "0.96 eV, 92% of their mean size (0.23 eV without RPBE)", "signs": "agree"}, "mean_of_all_copies_eV": {"rev-vdW-DF2": -0.92, "r²SCAN+rVV10": -1.0, "optB88-vdW": -0.9, "RPBE": -0.29}, "in_rev-vdW-DF2": {"copies_by_their_bonds": {"I to 1 Si": 3, "I to 1 Ni": 3, "I to 1 Ni and 1 Si": 1, "I to 2 Si": 1, "I to 1 Ni and 2 Si": 1, "I to 1 Ni and 3 Si": 1}, "bonds_to_the_slab_Å": {"I–Ni": "2.55 to 2.83", "I–Si": "2.53 to 2.94"}, "to_the_nearest_other_copy_Å": "3.47 to 3.54", "mean_bader_charge_e": -0.27, "work_function_eV": 4.91, "largest_move_of_a_slab_atom_Å": 0.7, "the_last_copy_is_bonded": "I to 1 Ni and 3 Si", "the_last_copy's_wavenumbers_cm-1": "78 91 118", "structure_Å": "I 3.11 0.74 2.46; I 6.00 6.38 2.23; I -0.17 6.16 2.48; I -0.04 2.36 2.37; I 9.10 4.31 2.09; I 9.21 0.56 2.66; I 2.70 8.30 1.76; I 3.02 4.49 2.20; I 6.11 2.52 2.37; I 9.02 8.11 1.45"}}], "denser_layers": "With 11 copies PET-MAD's relaxations left no such layer: two copies came within bonding distance (63 starts); a copy rose out of contact with the slab (1 start). DFT didn't try that count. So the last row is where the search ended, and a real layer may saturate before or after it.", "lower_structures": ["In rev-vdW-DF2, with 10 in the cell, a start in which two copies came within bonding distance ended 0.81 eV a cell lower, so that layer is at best metastable."], "whether_the_methods_agree_on_further_copies": {"margin_eV": 0.05, "on_each_member's_sign": {"agree": 7, "disagree": 2, "too_close_to_tell": 1}, "on_each_pair's_order": {"agree": 41, "disagree": 0, "too_close_to_tell": 4}}, "run_times": ["a search for a fragment's layers with the learned potential PET-MAD (102 atoms): 2,554 s on 16 vCPUs (AMD EPYC).", "anneals by molecular dynamics, and relaxations with a learned potential, and not DFT, 10 runs (91 to 100 atoms): 56 to 101 s each on one shared H100.", "relaxations with a learned potential, and not DFT, 10 runs (91 to 100 atoms): 1 to 2 s each on one shared H100.", "rev-vdW-DF2 relaxation of a slab in our DFT code, 41 runs (90 to 100 atoms): 40 to 529 s each on 16 vCPUs (AMD EPYC).", "rev-vdW-DF2 single point on a slab in our DFT code, with a search for lower electronic states, 12 runs (90 to 100 atoms): 27 to 489 s each on 16 vCPUs (AMD EPYC).", "r²SCAN+rVV10 single point on a slab in our DFT code, with a search for lower electronic states, 11 runs (90 to 100 atoms): 126 to 220 s each on 16 vCPUs (AMD EPYC).", "optB88-vdW single point on a slab in our DFT code, with a search for lower electronic states, 11 runs (90 to 100 atoms): 44 to 92 s each on 16 vCPUs (AMD EPYC).", "RPBE single point on a slab in our DFT code, with a search for lower electronic states, 11 runs (90 to 100 atoms): 29 to 69 s each on 16 vCPUs (AMD EPYC).", "rev-vdW-DF2 force constants of an adsorbate by finite differences in our DFT code, 10 runs (91 to 100 atoms): 96 to 163 s each on 16 vCPUs (AMD EPYC)."]}